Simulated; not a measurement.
{"formula": "CsKIBr", "space_group": "R3m", "property": "spin–orbit splittings at the band edges", "method": {"name": "r²SCAN with spin–orbit coupling", "program": "dft", "known_error": "In our tests on 11 semiconductors with no atom heavier than tellurium, r²SCAN's split-off energies were typically 5% under the measured ones (in Carrier and Wei, arXiv:cond-mat/0403409), while its gaps are usually too narrow, and its spin splittings have had only one test against measurement (Sakano et al., arXiv:1205.3005)."}, "notes": ["The bands, and so the gap, were made self-consistent with spin–orbit coupling, with no atom moved.", "The remaining notes are on the crystal's structure and ground state.", "The gap of a halide in r²SCAN+rVV10 is typically 25 to 35% too narrow, by our tests.", "With spin–orbit coupling a gap in r²SCAN+rVV10 is usually too narrow, so it needn't be nearer the real one than the gap without."], "values": {"r²SCAN_gap_without_the_coupling_eV": 4.47, "r²SCAN_gap_with_the_coupling_eV": 4.16, "valence_top_at": "Γ", "conduction_bottom_at": "Γ", "valence_spin_splitting_meV": 0, "valence_spin_splitting_coefficient_α_eV_Å": "under 0.05", "conduction_spin_splitting_meV": 0, "conduction_spin_splitting_coefficient_α_eV_Å": "under 0.05"}, "structure": {"cell": {"a": 4.981, "c": 24.999}, "sites": [["Cs", "3a", 0, 0, 0], ["K", "3a", 0, 0, 0.4885], ["I", "3a", 0, 0, 0.235], ["Br", "3a", 0, 0, 0.7531]], "relaxed_in": "r²SCAN+rVV10", "starting_structure": "a calculated one from the Alexandria database"}, "ground_state": {"method": "r²SCAN+rVV10", "program": "dft", "energy_above_hull_meV_per_atom": 41, "magnetic_order": "none"}, "notes_on_the_results": {"notes": ["Without the coupling, the valence edge at Γ has three levels within 228 meV. With it, the second pair of levels there lies 181 meV lower than the first, and the third 969 meV lower. The closest fit to one threefold level has a split-off energy of 857 meV. That doesn't count as a value, since without the coupling another level lies 823 meV lower, and the coupling here may be strong enough to mingle the two.", "Without the coupling, the conduction edge isn't a threefold level that lies clear of the other bands, so it gets no split-off energy.", "Spins at the valence edge: the band's two branches lie within 1 meV of each other. Near Γ they have no splitting that is linear in k, or one with a coefficient under 0.05 eV Å.", "Spins at the conduction edge: the band's two branches lie within 1 meV of each other. Near Γ they have no splitting that is linear in k, or one with a coefficient under 0.05 eV Å. The fit gives about 0.035, which is too small to be resolved here."]}, "run_times": {"this_property": ["r²SCAN single point, 2 runs (4 atoms): 5 s (50 k-points) and 10 s (256 k-points) on 4 vCPUs (Intel Xeon).", "r²SCAN single point with band energies, 2 runs (4 atoms, 50 k-points): 9 s (bands at 3 k-points) and 12 s (bands at 56 k-points) on 4 vCPUs (Intel Xeon).", "r²SCAN+SOC single point with band energies (4 atoms, 50 k-points, with a search for the band edges over many further k-points): 14 s on 16 vCPUs (Intel Xeon).", "Together these used 6.1 vCPU-minutes."]}}